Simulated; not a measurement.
{"step": "iPr-amd* → CH3CH(CH3)NCCH3* + CH3CH(CH3)N*", "abbreviations": {"iPr-amd": "N,N'-diisopropylacetamidinate, C8H17N2"}, "face": "θ-CuAl₂(001)", "about": "Part of a network of reactions for the thermal atomic layer deposition of CuAl2 on itself. The slab was cut from the crystal at rev-vdW-DF2's lattice (a = 6.044, c = 4.870 Å), and is 7.1 Å thick, with its lowest 55% of atoms held and Al outermost. In rev-vdW-DF2 it had the lowest surface energy of 29 endings of 9 low-index faces that aren't polar, each in its smallest cell, at chemical potentials midway between those of the film's equilibria with its two neighbouring solids. In rev-vdW-DF2's tests of this slab with Cl, CO and an adatom, a finer k-mesh than the energies' moved an energy of adsorption by up to 0.07 eV (5.8%), a wider cell (where the site was the same) by 0.02 eV (1.8%), and more held layers by 0.10 eV (8.0%), where the percentages are of those energies' mean size. The film is taken to be this form of the crystal, though it may grow in another, or be amorphous.", "method": "Plane-wave PAW DFT in our DFT code. rev-vdW-DF2 made the structures and vibrations, from starts that learned potentials proposed, and r²SCAN+rVV10, optB88-vdW and RPBE are single points on those structures. optB88-vdW is close kin to rev-vdW-DF2, so their agreement shows little, and RPBE has no dispersion, so it binds large fragments too weakly. A star marks what is adsorbed. Each fragment is alone in its cell on a clean face, where a film that grows is crowded and rough. Energies are electronic, with no zero-point energy unless they say so. The slab is Al80Cu30, with its lowest 60 atoms held, in a cell of 1.83 nm² by 25 Å, with a dipole correction. Its k-mesh is 2×2 shifted for structures and 3×3 for energies, which are extrapolated from a Gaussian smearing of 0.2 eV. Each energy had a search for lower electronic states. rev-vdW-DF2's also tested for a magnet, and the other methods have spin only where it found one. Wavenumbers are with the slab held still, so by the reduced mass the stretch of a bond to one of its atoms is too low, by up to about half where that atom is much the lighter. Reactants and products are each at their lowest found, and apart, from runs that aren't among those timed here. Atoms count as bonded within 1.22 times the sum of their covalent radii plus 0.1 Å, and hollows of different stacking aren't told apart.", "search": "The learned potential PET-MAD began 18 scans and 40 guesses with the bonds half made, and refined the lowest, which it also tried at 24 other places. Another learned potential climbed from 32 copies of the lowest tops. DFT tried 3 of the lowest paths, and a lower one may exist. Moves between sites and conformers are taken to be faster than the step. One calculator jumped between all these structures, which is the likely cause of any warning on its trajectory's energy.", "known_errors": ["Against 15 barriers of small molecules on Ru, Rh, Ir and NiAl, derived from measurements (three are those of functionals that match molecular beams, one of them RPBE), the mean absolute error was 0.41 eV (46% of the mean size) in rev-vdW-DF2, 0.50 (55%) in r²SCAN+rVV10, 0.35 (39%) in optB88-vdW and 0.16 (18%) in RPBE. On average rev-vdW-DF2 put the 7 from the gas 0.56 eV (77%) too low, the 5 splittings on the surface 0.29 eV (31%) too low and the 3 recombinations 0.28 eV (22%) too high. In rev-vdW-DF2, 29 differences between them of over 0.2 eV (0.87 on average) were 58% off, and 86% had the right sign. So rev-vdW-DF2 missed our pass mark (0.2 eV and 25%, with differences under 50% off and 85% right in sign). RPBE met it. Trends between faces are barely tested. No measured case had a halogen, a precursor or a large ligand, or was on Mo or a silicide.", "A random 162 steps were searched again on PET-MAD alone, about three times as hard and from another seed. In rev-vdW-DF2 its top was over 0.1 eV lower (about 14% of a typical barrier) in 24, and that much higher in 11. Only 10 of the lower ones were converged saddles that lead to the products, and those were at most 0.5 eV lower.", "As a test of the program alone, VASP made r²SCAN+rVV10 single points on the same structures for 1099 steps of smaller fragments without spin. Its barriers differed from our DFT code's by a mean 0.004 eV (0.6% of their mean size), and by at most 0.03."], "outcome": "The top is a saddle that was converged on DFT's forces, with a negative curvature along its mode. DFT relaxations from its two sides gave the structures before and after it. Those could stop at 0.05 eV/Å, so either may be a shelf and no true minimum.", "top_above_the_reactants_eV": {"rev-vdW-DF2": 0.38, "r²SCAN+rVV10": 0.38, "optB88-vdW": 0.3, "RPBE": 0.7, "range": "0.40 eV, 91% of their mean size (0.08 eV without RPBE)"}, "reaction_energy_eV": {"rev-vdW-DF2": -1.0, "r²SCAN+rVV10": -1.16, "optB88-vdW": -1.08, "RPBE": -0.88, "range": "0.28 eV, 27% of their mean size (0.16 eV without RPBE)", "signs": "agree"}, "rates": {"about": "By transition-state theory, at kT/h over the highest in free energy of the top and the two sides, with no tunnelling, diffusion or count of equivalent paths. Where two fragments meet, a constant is per site, and is to be multiplied by both coverages. The adsorbate's atoms vibrate harmonically on a rigid slab, with imaginary modes and those under 50 cm⁻¹ raised to that, which understates the entropy of what is loosely bound.", "°C": [200, 300, 400], "forward": {"rev-vdW-DF2_zero_point_change_to_the_top_eV": -0.11, "rev-vdW-DF2_prefactor_over_the_top_at_300_°C_per_s": "8.8e+11", "log10_rate_constant_per_s": {"rev-vdW-DF2": [9.0, 9.6, 10.0], "r²SCAN+rVV10": [9.0, 9.5, 9.9], "optB88-vdW": [9.9, 10.3, 10.6], "RPBE": [5.6, 6.7, 7.5], "range": [4.3, 3.6, 3.1], "range_without_RPBE": [0.9, 0.8, 0.7]}}, "backward": {"rev-vdW-DF2_zero_point_change_to_the_top_eV": 0.02, "rev-vdW-DF2_prefactor_over_the_top_at_300_°C_per_s": "9.0e+11", "log10_rate_constant_per_s": {"rev-vdW-DF2": [-3.0, -0.4, 1.4], "r²SCAN+rVV10": [-4.7, -1.8, 0.3], "optB88-vdW": [-2.9, -0.3, 1.5], "RPBE": [-5.2, -2.2, -0.1], "range": [2.3, 1.9, 1.6], "range_without_RPBE": [1.8, 1.5, 1.2]}}}, "in_rev-vdW-DF2": {"apart": {"iPr-amd*": "N to 1 Al (×2)", "CH3CH(CH3)N*": "N to 3 Al", "CH3CH(CH3)NCCH3*": "C to 2 Al; N to 1 Al"}, "along_the_path": {"before": {"eV_against_the_top_on_the_structures_mesh": -0.18, "parting_C5–N17_Å": 1.55, "bonded": "C to 1 Al; N to 1 Al; N to 2 Al"}, "top": {"eV_against_the_top_on_the_structures_mesh": 0.0, "parting_C5–N17_Å": 1.96, "bonded": "C to 1 Al; N to 1 Al; N to 2 Al"}, "after": {"eV_against_the_top_on_the_structures_mesh": -0.34, "parting_C5–N17_Å": 2.94, "bonded": "C to 1 Al; N to 1 Al; N to 2 Al"}}, "at_the_top": {"bonds_to_the_slab_Å": {"C5–Al(s)": [2.03], "N6–Al(s)": [1.92], "N17–Al(s)": [1.93, 2.0]}, "own_bonds_Å": {"C1–C5": 1.52, "C5–N6": 1.38, "N6–C7": 1.48, "C7–C9": 1.53, "C7–C13": 1.53, "N17–C18": 1.5, "C18–C20": 1.53, "C18–C24": 1.53}, "bader_charge_e": -2.39, "bader_charges_e": {"C1": 0.03, "C5": -0.04, "N6": -1.37, "C7": 0.35, "C9": 0.02, "C13": 0.01, "N17": -1.53, "C18": 0.31, "C20": 0.02, "C24": 0.01}, "work_function_eV": {"clean": 4.06, "with_it": 3.67}, "largest_move_of_a_slab_atom_Å": 0.6, "wavenumbers_cm-1": "266i 54 78 89 96 113 140 172 180 188 215 221 238 246 253 266 275 315 345 352 398 404 451 501 568 596 672 785 822 877 892 897 915 918 924 953 997 1070 1088 1103 1111 1126 1144 1162 1230 1289 1300 1303 1308 1339 1346 1347 1359 1367 1415 1418 1424 1429 1431 1439 1440 1444 1448 1453 2762 2918 2919 2922 2923 2934 2948 2976 2984 2986 2993 2994 3004 3016 3018 3020 3028", "structure_Å": "C1 0.00 0.00 2.99; H2 -0.58 -0.91 2.77; H3 -0.71 0.84 3.10; H4 0.49 -0.14 3.97; C5 0.95 0.31 1.85; N6 1.83 1.36 1.98; C7 2.21 1.90 3.31; H8 2.04 1.12 4.07; C9 1.35 3.11 3.67; H10 0.27 2.86 3.65; H11 1.52 3.93 2.96; H12 1.59 3.48 4.68; C13 3.70 2.27 3.36; H14 3.91 3.11 2.69; H15 4.34 1.42 3.06; H16 3.98 2.58 4.38; N17 1.84 -1.40 1.54; C18 2.48 -2.17 2.65; H19 3.09 -2.97 2.15; C20 3.47 -1.36 3.49; H21 4.04 -2.03 4.15; H22 4.19 -0.83 2.84; H23 2.95 -0.62 4.12; C24 1.49 -2.92 3.55; H25 2.03 -3.64 4.18; H26 0.94 -2.23 4.21; H27 0.75 -3.49 2.96; Al(s) 0.02 0.30 0.04; Al(s) 2.33 2.27 0.37; Al(s) 3.03 -0.84 0.12; Al(s) 0.83 -2.63 0.33"}}, "notes": ["Whatever has over nine atoms other than H is in a wider cell than the rest. Each energy is taken against its own cell's clean slab."], "run_times": ["a search for a fragment's poses with the learned potential PET-MAD (137 atoms): 1,152 s on 16 vCPUs (AMD EPYC).", "a search for a step's saddles with the learned potential PET-MAD (137 atoms): 1,647 s on 16 vCPUs (AMD EPYC).", "rev-vdW-DF2 search for a saddle and its ends in our DFT code, with the learned potential PET-MAD choosing the steps (137 atoms): 1,041 s on 16 vCPUs (AMD EPYC).", "rev-vdW-DF2 relaxation of a slab in our DFT code (110 atoms): 31 s on 16 vCPUs (AMD EPYC).", "rev-vdW-DF2 single point on a slab in our DFT code, with a search for lower electronic states, 3 runs (110 to 137 atoms): 31 to 966 s each on 16 vCPUs (AMD EPYC, Intel Xeon).", "r²SCAN+rVV10 single point on a slab in our DFT code, with a search for lower electronic states, 2 runs (110 to 137 atoms): 165 to 186 s each on 16 vCPUs (AMD EPYC).", "optB88-vdW single point on a slab in our DFT code, with a search for lower electronic states, 2 runs (110 to 137 atoms): 66 to 270 s each on 16 vCPUs (AMD EPYC, Intel Xeon).", "RPBE single point on a slab in our DFT code, with a search for lower electronic states, 2 runs (110 to 137 atoms): 41 to 65 s each on 16 vCPUs (AMD EPYC).", "searches for saddles and their ends with a learned potential, and not DFT (137 atoms): 14 s on one shared H100.", "rev-vdW-DF2 force constants of an adsorbate by finite differences in our DFT code, 5 runs (137 atoms): 756 to 1,668 s each on 16 vCPUs (AMD EPYC, Intel Xeon)."]}